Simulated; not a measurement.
{"formula": "CsSnI3", "space_group": "Pnma", "property": "an insulator's quasiparticle gap, as photoemission measures it", "method": {"name": "G₀W₀, starting from the crystal as relaxed in r²SCAN+rVV10", "program": "dft", "settings": {"start": "PBE"}, "as_run": ["G₀W₀ from PBE, by the DFT code, on the structure that r²SCAN+rVV10 relaxed in the DFT code, with the screening's full dependence on frequency and without spin–orbit coupling or phonons."], "by_quantity": ["band gap, least direct gap: G₀W₀ from PBE"], "in_general": "One step of many-body perturbation theory corrects a starting functional's band edges for screened exchange and correlation. Excitons, phonons and spin–orbit coupling, which usually lower absorption edges, are left out. Started from r²SCAN it averaged 0.1 eV above 24 simple solids' measured gaps, and started from HSE06 0.3, scattering by 0.2. From r²SCAN, shallow filled d levels left gaps too narrow, by 1.4 eV in CuCl and 0.5 in ZnO, probably partly because our basis is incomplete. The DFT code calculates the quasiparticle levels. Our own scripts extrapolate them in plane waves and k-points, interpolate the corrections onto the crystal's denser bands, and for heavy atoms may estimate spin–orbit coupling from its effect in r²SCAN.", "caveats": ["One step of GW depends on its start. From PBE it usually leaves gaps too narrow, most with shallow filled d levels, or where it more than doubles PBE's gap.", "Two forms have this group. This is the yellow one, and the black perovskite is calculated apart."]}, "notes": ["G₀W₀ from PBE, by the DFT code, on the structure that r²SCAN+rVV10 relaxed in the DFT code, with the screening's full dependence on frequency and without spin–orbit coupling or phonons."], "structure": {"cell": {"a": 10.393, "b": 4.711, "c": 17.707}, "sites": [["Cs", "4c", 0.0856, 0.25, 0.1694], ["Sn", "4c", 0.3442, 0.25, 0.9383], ["I", "4c", 0.204, 0.25, 0.791], ["I", "4c", 0.3349, 0.25, 0.4993], ["I", "4c", 0.4678, 0.25, 0.1183]], "relaxed_in": "r²SCAN+rVV10", "starting_structure": "a measured one from the Crystallography Open Database"}, "values": {"band_gap_by_G₀W₀_from_PBE_in_eV": 3.19, "least_direct_gap_by_G₀W₀_from_PBE_in_eV": 3.27, "excess_of_the_least_direct_gap_over_the_band_gap_by_G₀W₀_from_PBE_in_eV": 0.08}, "notes_on_the_results": {"notes": ["Band gap by G₀W₀: 3.19 eV, indirect, from a point near k = (0, 0.17, 0) to the zone-boundary point k = (0.5, 0, 0). The least direct gap is 3.27 eV, at a point near k = (0.34, 0, 0). Here k is in the reciprocal axes of the conventional cell.", "In PBE, G₀W₀'s two edge states lie 2.05 eV apart. With bare exact exchange in place of PBE's exchange and correlation they would lie 7.4 eV apart, so screening takes back 4.2 eV. The quasiparticles' weights Z are 0.77 at the top and 0.79 at the bottom.", "Convergence: 20 k-points, with the screening and the empty bands cut off at 100 eV, give an unconverged 3.05 eV. Extrapolating the mesh, from 8 and 20 points, changes that by 0.00 eV. Extrapolating the basis, by runs with harder PAW files and cutoffs of up to 260 eV on a coarser mesh, and by a remainder that is fitted to higher cutoffs in small cells, changes it by +0.15 eV. The numerical error is about ±0.06 eV, mostly from the basis.", "Spin–orbit coupling narrows r²SCAN's gap by 0.15 eV."], "on_the_method": {"caveats": ["The numerical error is about ±0.06 eV, mostly from the basis."], "uncertainty_of_the_calculation": {"band gap": "0.06 eV"}}}, "run_times": {"this_calculation": ["G₀W₀@PBE quasiparticle energies with their ground state, 3 runs (20 atoms): from 4.5 min (2 k-points, 2,117 bands, 100 eV screening cutoff) to 10 min (4 k-points, 2,117 bands, 100 eV screening cutoff) on 16 vCPUs, summing to 23 min.", "G₀W₀@PBE quasiparticle energies with their ground state, 4 runs (20 atoms): from 20 min (2 k-points, 4,336 bands, 165 eV screening cutoff) to 91 min (20 k-points, 2,117 bands, 100 eV screening cutoff) on 60 vCPUs, summing to 3.2 h.", "r²SCAN+rVV10 single point with band energies (20 atoms, 12 k-points, bands at 2 k-points): 24 s on 4 vCPUs (Intel Xeon).", "r²SCAN+rVV10 single point with band energies (20 atoms, 12 k-points, bands at 8 k-points): 17 s on 16 vCPUs (Intel Xeon).", "r²SCAN single point, 2 runs (20 atoms): 14 s (12 k-points) and 76 s (48 k-points) on 4 vCPUs.", "r²SCAN single point with band energies, 2 runs (20 atoms, 12 k-points): 13 s (bands at 19 k-points) and 70 s (bands at 37 k-points) on 16 vCPUs.", "r²SCAN single point with band energies, 2 runs (20 atoms, 12 k-points): 26 s (bands at 5 k-points) and 30 s (bands at 7 k-points) on 4 vCPUs (Intel Xeon).", "r²SCAN+SOC single point with band energies (20 atoms, 12 k-points, with a search for the band edges over many further k-points): 33 s on 16 vCPUs (AMD EPYC).", "Together these used 197 vCPU-hours."]}}